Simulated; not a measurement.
{"material": "amorphous Si₇₆La₁₈Al₆ oxynitride with 59% N", "nominal_atomic_percent": {"Al": 2.45, "La": 7.34, "N": 34.94, "O": 24.28, "Si": 31.0}, "how_its_cells_were_made": "The learned potential PET-MAD-S 1.6 cooled 6 melts of about 102 atoms (starting temperature 3400 to 3800 K) at 74 to 83 K/ps, with its pressure corrected to DFT's, to 45% of their starting temperature, and then to 300 K in a few ps. VASP, in r²SCAN+rVV10 without spin, then relaxed each glass's atoms and volume at 0 K. Springs kept the hot anions from pairing. So fast a quench leaves more disorder than a real glass has, and the composition may really crystallise or unmix.", "cell": "Number 4 of 6. One cell's values scatter about the glass's.", "atoms_in_the_cell": {"Al": 2, "La": 8, "N": 36, "O": 25, "Si": 32}, "structure": {"method": "A learned potential's quench, last relaxed in r²SCAN+rVV10 by our DFT code.", "cubic_cell_side_angstrom": 11.114, "positions_angstrom": {"Al": [[9.09, 1.95, 8.2], [7.43, 3.65, 9.61]], "La": [[0.69, 5.49, 4.78], [6.32, 2.77, 6.58], [6.12, 8.73, 5.99], [2.25, 1.04, 10.8], [5.99, 0.88, 10.14], [5.78, 4.5, 1.69], [4.74, 5.01, 8.99], [3.82, 8.82, 9.75]], "N": [[6.21, 0.51, 2.21], [1.21, 1.24, 3.26], [4.12, 3.89, 6.15], [5.71, 8.99, 3.26], [0.89, 7.41, 2.73], [0.89, 9.92, 9.63], [5.8, 2.9, 8.93], [2.28, 7.84, 7.98], [4.01, 4.98, 0.01], [10.41, 8.71, 8.15], [2.17, 9.75, 3.95], [2.08, 8.06, 0.09], [10.27, 0.48, 8.13], [6.98, 5.09, 10.67], [2.12, 7.23, 5.16], [8.26, 3.79, 7.97], [3.76, 0.24, 2.38], [8.66, 1.74, 6.31], [9.26, 10.56, 10.4], [10.48, 8.74, 0.78], [10.98, 3.94, 2.47], [1.19, 10.13, 6.73], [7.75, 7.87, 7.68], [2.36, 2.93, 1.39], [8.32, 1.99, 9.92], [2.97, 0.84, 5.5], [9.11, 7.94, 3.13], [8.04, 8.03, 10.54], [7.9, 9.65, 1.66], [4.54, 6.76, 6.57], [0.24, 1.6, 5.82], [1.43, 10.56, 1.17], [6.42, 7.11, 1.57], [1.51, 5.49, 0.94], [2.04, 3.38, 4.27], [3.39, 7.39, 2.49]], "O": [[3.68, 9.25, 6.16], [8.01, 3.96, 2.24], [4.71, 2.68, 3.51], [3.92, 11.07, 9.86], [9.73, 10.45, 5.75], [8.85, 1.08, 1.37], [6.2, 9.72, 8.97], [6.95, 10.86, 5.99], [10.0, 6.06, 7.96], [5.85, 7.3, 9.78], [4.78, 9.24, 1.0], [10.0, 6.22, 1.46], [6.51, 4.97, 5.82], [9.48, 2.77, 4.1], [10.7, 3.38, 8.52], [9.34, 5.39, 4.06], [10.3, 4.08, 6.2], [7.19, 7.28, 4.31], [5.03, 2.34, 0.86], [9.59, 7.25, 5.79], [4.4, 5.15, 4.04], [10.87, 1.81, 10.73], [10.43, 4.38, 10.89], [1.72, 3.55, 10.07], [8.34, 0.29, 3.84]], "Si": [[9.7, 4.5, 7.7], [11.03, 5.04, 1.14], [10.33, 10.22, 9.09], [8.78, 6.89, 4.42], [4.81, 1.59, 2.27], [9.38, 7.53, 7.45], [2.56, 4.26, 0.36], [3.09, 7.64, 6.5], [10.95, 0.08, 6.6], [9.32, 4.0, 3.09], [8.91, 9.22, 0.31], [7.88, 0.14, 2.31], [7.39, 8.27, 2.71], [3.74, 3.65, 4.52], [2.53, 10.36, 5.61], [7.08, 8.37, 9.13], [0.1, 3.29, 10.05], [1.69, 1.69, 4.89], [9.32, 1.11, 10.93], [2.19, 8.07, 3.7], [4.96, 5.36, 5.68], [6.96, 6.73, 11.0], [2.05, 10.96, 2.68], [8.39, 0.23, 5.47], [0.93, 9.29, 0.18], [1.04, 8.97, 8.05], [1.31, 2.84, 2.67], [10.43, 7.68, 2.09], [4.94, 7.93, 2.08], [9.97, 2.54, 5.59], [5.12, 10.31, 2.27], [2.08, 7.02, 1.38]]}}, "density": {"method": "The volume that VASP's r²SCAN+rVV10 gave after the learned potential's quench.", "known_error": "It was 4% from the measured density (root mean square) in 45 oxide glasses and dense films.", "g_per_cm3": 3.59}, "thermal_conductivity": {"method": "Calculated by the harmonic theory of Allen and Feldman, in r²SCAN+rVV10 without spin, by our plane-wave PAW DFT code. That relaxed the cell's atoms again at its volume, to 0.003 eV/Å, and found its force constants by perturbation theory, at 500 eV and Γ. They were interpolated to 4×4×4 wavevectors, with the long-ranged forces of the Born charges. A mode's diffusivity sums its couplings to the others by the heat flux, and we gave that sum's delta function a Gaussian's standard deviation of 1.5 meV, which is four spacings of the lower half of the modes. The modes have Bose–Einstein statistics, and the structure is frozen at every temperature. Anharmonicity, the long free paths of sound waves, any electrons' heat and a film's interfaces are left out.", "known_error": "It usually reads low, and it failed its check on films. For about 55 bulk oxide glasses at room temperature, it gave a median 0.8 of the measured value, and 0.65 to 1.1 for eight in ten. About a quarter of those were measured as diffusivities, which we multiplied by our own heat capacities. For 19 oxide and nitride films the median was 0.8 too, but that range was 0.5 to 1.6, and it predicted the changes between one laboratory's films no better than assuming none. In–Zn and In–Ga–Zn oxides read 0.45 to 0.75, and no oxide of Hf or Zr could be checked. Other temperatures are nearly unchecked, and the cold values can be much lower still, as Si₃N₄'s was at 100 K.", "at_300_k_w_per_m_k": 0.837, "along_x_y_and_z_at_300_k_w_per_m_k": [0.754, 0.969, 0.789], "by_temperature_w_per_m_k": {"100 K": 0.341, "150 K": 0.519, "200 K": 0.656, "250 K": 0.759, "300 K": 0.837, "400 K": 0.943, "500 K": 1.01, "600 K": 1.05}}, "dielectric_response": {"method": "Perturbation theory in r²SCAN+rVV10 by our DFT code, on a shifted 2×2×2 mesh, with the ions' part from the harmonic modes at Γ. One soft mode can dominate that part in a cell.", "known_error": "These weren't themselves checked against measurements. In 356 oxide cells both constants were a median 2% above those of a method in VASP, whose static constant erred by about 25% against measured oxides. That one was 1.6 to 1.8 times too high for five of nine films with much La or Zr, and only 0.4 to 0.6 of the four highest measured constants, those of Nb₂O₅, SrTa₂O₆, LaLuO₃ and a bismuth borate.", "electronic_dielectric_constant": 3.63, "static_dielectric_constant": 9.25, "mean_born_charges_e": {"Al": 2.48, "La": 3.89, "N": -2.42, "O": -2.04, "Si": 3.19}}, "run_times": ["r²SCAN+rVV10 relaxation, perturbation theory with a field and Allen–Feldman sums in our DFT code (103 atoms): 493 s on 16 vCPUs (AMD EPYC)."]}